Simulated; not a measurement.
{"material": "amorphous SiO₂/largely crystalline HfO₂ with an oxide layer of 75% Sr and 25% Pr", "family": "dipole layers between amorphous silica and largely crystalline hafnia", "design": {"dopant": "Sr", "codopant": "Pr", "share": 25}, "added_cations_1e14_per_cm2": {"Pr": 1.81, "Sr": 5.44}, "method": "Learned potentials made this structure. NEP89 quenched the two films, and PET-MAD relaxed them, and then, with every mass set to 25 u, melted the middle of the stack at 5000 K, held it at 3200 K for 4.5 ps, cooled it to 1400 K in 9 ps and then to 100 K, and relaxed it. r²SCAN in our DFT code at 500 eV (PAW, Γ point, dipole correction) then relaxed it for up to 12 steps, towards 0.12 eV/Å. Atoms tagged 0 stayed where the potentials put them, and those tagged 2 moved as one body. The undoped stacks' and crystalline oxides' values were calculated beforehand in our DFT code, with the same PAW files. A threshold shift is the vacuum step of a blank, which is the same stack with a layer of HfO₂, less this stack's. The learned potential is poor for open 4f shells, so it melted La in place of Pr, and only the DFT relaxation tells the two apart. There Pr is trivalent, with its 4f electrons held in the core, so their levels are left out of the gap.", "check_against_measurements": "This method missed its check: for six elements, differences between mean shifts were 0.32 V off, where 0.25 was allowed and predicting no change gives 0.44. That supports a large change's direction, and not its size. The other quantities are unchecked. No measured shift was compared for Pr. Measured with Sr alone, in other stacks: the most negative of five caps of unknown dose (Kirsch et al., Applied Physics Letters, 2008), whose shifts were 0.25 to 0.6 V in size (Sivasubramani et al., VLSI Symposium 2007).", "limits": "There is no silicon channel, gate metal or fixed charge, and the layer was put at the interface by hand. The potentials have no explicit long-range electrostatics. PET-MAD's energies favour large dipoles more than r²SCAN's do, so it probably exaggerates differences between layers. The slab's free faces can set its gap. The melt's height is fixed by an assumed volume for each oxide, which the added thickness mostly repeats.", "note": "This is one small glass. Its step scatters from glass to glass by 0.6 to 1.2 V, depending on the layer, so only the mean of many is a prediction. A state's shares are as our DFT code divides it among the atoms, and another division would give other shares.", "caution": "Some of these results are doubtful; see the notes after them.", "zero_of_the_shifts": "The blank only adds HfO₂ to HfO₂, which should shift nothing, yet its vacuum step lies 0.26 ± 0.05 V from that of the stack with no layer, for an unknown cause. So the zero of these shifts is unsure by about that much, and those from the blank were mostly more negative than the measured ones.", "threshold_shift_of_all_cells_V": {"mean": -0.888, "standard_error": 0.077, "cells": 127, "mean_from_the_stack_with_no_layer": -0.621}, "r2SCAN": {"vacuum_step_hafnia_less_silica_eV": 0.558, "slab_gap_eV": 3.512, "highest_filled_state_shares": {"Si": 0.0, "O": 0.94, "Hf": 0.03, "Pr": 0.01, "Sr": 0.01}, "lowest_empty_state_shares": {"Si": 0.23, "O": 0.69, "Hf": 0.0, "Pr": 0.0, "Sr": 0.07}, "threshold_shift_V": -1.954, "largest_force_left_eV_per_angstrom": 0.775, "dopants": {"Pr": {"effective_coordination_number": 6.25, "oxygen_bond_angstrom": 2.41, "share_of_its_oxygens_on_Si": 0.36, "share_of_its_oxygens_on_Hf": 0.86}, "Sr": {"effective_coordination_number": 4.68, "oxygen_bond_angstrom": 2.505, "share_of_its_oxygens_on_Si": 0.54, "share_of_its_oxygens_on_Hf": 0.62}}, "Si_O_Si_bridges": 44, "oxygens_on_one_Si": 9, "O_O_bonds": 0}, "structure_from_the_learned_potentials": {"cell_angstrom": [10.5, 10.5, 29.0], "elements": "Si O O Si O O O O O O O O O O Si O O O O Si O Si O Si O O O Si O O Si O Si Si O O O O O Si O O Si Si Si Si Si O O O O O O Si Si O O O Si Si Si Si O O O O O O Si Si O O O O Hf O O Hf Hf O O Hf O O O O O Hf Hf O O Hf Hf O O Hf O O O O O Hf O O O Hf Hf Hf O O Hf O O O Hf O O O O O O O O Hf O Hf Hf Hf Hf O O O O O O O O Hf Hf Hf Hf O O O Pr O O O O O Sr Sr Sr O Sr Sr O Pr O Sr O", "tags": "10011111001101001000000010101101100110010001010000011001001111001111100122122122222111111222112121112121222112121222112211221121211122121222111111111111111111111", "positions_angstrom": [[4.839, 5.081, 9.825], [6.033, 1.217, 6.335], [3.886, 8.082, 8.651], [1.645, 4.594, 10.528], [10.103, 1.364, 11.76], [3.628, 8.597, 11.849], [0.121, 0.88, 9.353], [7.978, 4.341, 11.883], [4.447, 2.524, 8.062], [1.002, 2.716, 5.298], [1.134, 3.161, 11.099], [7.692, 2.643, 13.958], [8.086, 0.843, 8.021], [1.449, 7.841, 9.782], [3.244, 1.565, 8.591], [6.092, 9.52, 7.867], [1.561, 5.858, 11.556], [9.304, 9.105, 8.07], [6.905, 5.936, 6.064], [1.547, 9.244, 5.902], [5.449, 5.414, 8.314], [9.769, 4.477, 8.531], [0.288, 3.91, 7.431], [2.596, 6.413, 6.025], [6.169, 7.816, 12.561], [10.462, 9.365, 5.623], [8.588, 10.127, 10.346], [6.982, 0.121, 7.037], [3.251, 4.617, 9.946], [0.406, 5.063, 9.528], [2.14, 1.703, 5.913], [9.666, 7.244, 11.158], [9.61, 5.41, 15.222], [4.805, 9.402, 8.838], [7.857, 9.764, 5.969], [7.529, 1.898, 11.019], [1.133, 8.321, 12.391], [8.753, 5.523, 7.841], [1.642, 5.239, 5.427], [1.063, 1.482, 10.757], [5.622, 3.816, 6.162], [9.032, 7.354, 6.006], [8.516, 5.862, 6.277], [7.424, 4.147, 13.436], [4.952, 2.414, 6.511], [8.602, 0.788, 11.571], [9.152, 8.893, 6.435], [4.192, 6.049, 6.006], [2.104, 0.169, 5.361], [2.278, 7.878, 5.32], [9.487, 4.816, 5.416], [2.599, 1.695, 10.011], [2.6, 9.795, 14.003], [5.515, 5.344, 6.678], [2.284, 7.912, 8.402], [5.574, 9.064, 10.255], [2.138, 6.531, 7.58], [2.01, 1.713, 7.549], [9.27, 0.095, 8.923], [2.347, 9.438, 12.473], [0.768, 7.255, 11.184], [7.523, 3.474, 10.598], [3.814, 0.082, 8.429], [1.738, 9.137, 7.506], [8.646, 3.631, 9.397], [8.18, 0.018, 12.92], [5.969, 3.96, 10.283], [1.785, 0.28, 11.735], [5.066, 7.972, 11.426], [0.465, 4.179, 5.841], [3.65, 2.209, 5.564], [5.017, 6.483, 10.665], [7.203, 10.131, 23.635], [1.955, 3.12, 23.653], [7.398, 8.631, 19.479], [1.955, 10.125, 23.64], [4.398, 6.617, 23.702], [2.049, 8.576, 19.456], [5.827, 3.12, 22.161], [9.642, 3.124, 23.699], [7.202, 3.128, 23.629], [0.582, 10.126, 22.169], [9.644, 6.627, 23.692], [1.156, 4.846, 17.676], [0.704, 1.435, 17.68], [3.08, 2.803, 19.13], [3.766, 5.209, 18.827], [4.73, 3.431, 18.143], [7.293, 4.8, 19.596], [1.955, 6.627, 23.651], [4.398, 3.115, 23.696], [0.584, 3.126, 22.178], [2.008, 4.65, 19.558], [8.214, 2.955, 19.192], [9.968, 4.875, 21.883], [7.494, 0.75, 14.757], [1.991, 8.373, 21.689], [5.862, 4.457, 13.546], [5.628, 0.682, 15.08], [2.883, 10.284, 18.664], [7.239, 8.374, 21.684], [2.12, 4.25, 15.658], [9.966, 8.376, 21.877], [6.313, 8.326, 17.931], [1.994, 4.878, 21.696], [8.497, 8.375, 23.266], [3.247, 1.368, 23.274], [6.962, 1.396, 19.5], [1.015, 6.545, 19.942], [7.241, 4.883, 21.68], [1.708, 1.263, 19.351], [4.398, 10.118, 23.699], [1.243, 7.904, 17.729], [9.644, 10.125, 23.692], [8.494, 1.375, 23.263], [7.238, 1.376, 21.677], [3.964, 3.652, 16.321], [6.372, 6.685, 19.978], [9.966, 1.378, 21.879], [4.711, 1.368, 21.878], [0.733, 10.092, 20.097], [8.261, 5.317, 14.257], [4.716, 4.871, 21.886], [3.247, 8.367, 23.275], [5.864, 3.232, 20.068], [4.951, 6.81, 18.217], [8.494, 4.875, 23.266], [10.231, 6.544, 18.19], [5.829, 10.121, 22.166], [0.695, 3.13, 20.014], [6.075, 10.096, 20.076], [3.825, 7.837, 19.405], [1.991, 1.38, 21.689], [4.715, 8.369, 21.884], [8.229, 0.02, 18.729], [7.204, 6.626, 23.645], [2.258, 2.766, 14.427], [0.585, 6.626, 22.174], [5.833, 6.621, 22.172], [3.25, 4.868, 23.279], [9.274, 9.884, 16.936], [5.735, 1.673, 17.957], [4.179, 7.527, 16.501], [0.007, 4.051, 15.221], [9.747, 3.119, 17.577], [9.127, 5.54, 16.763], [9.074, 8.191, 18.268], [6.161, 4.967, 17.902], [7.949, 9.385, 15.544], [10.348, 6.774, 14.813], [4.802, 10.051, 17.154], [7.871, 7.656, 9.784], [5.053, 6.44, 14.525], [0.225, 9.65, 15.661], [8.707, 8.044, 13.505], [0.611, 1.166, 14.312], [8.826, 1.279, 16.179], [1.855, 7.976, 15.456], [9.078, 5.528, 19.39], [4.529, 2.493, 14.088], [2.706, 5.816, 14.737]]}, "structure_after_r2SCAN": {"cell_angstrom": [10.5, 10.5, 29.0], "elements": "Si O O Si O O O O O O O O O O Si O O O O Si O Si O Si O O O Si O O Si O Si Si O O O O O Si O O Si Si Si Si Si O O O O O O Si Si O O O Si Si Si Si O O O O O O Si Si O O O O Hf O O Hf Hf O O Hf O O O O O Hf Hf O O Hf Hf O O Hf O O O O O Hf O O O Hf Hf Hf O O Hf O O O Hf O O O O O O O O Hf O Hf Hf Hf Hf O O O O O O O O Hf Hf Hf Hf O O O Pr O O O O O Sr Sr Sr O Sr Sr O Pr O Sr O", "tags": "10011111001101001000000010101101100110010001010000011001001111001111100122122122222111111222112121112121222112121222112211221121211122121222111111111111111111111", "positions_angstrom": [[4.811, 5.115, 9.811], [6.033, 1.217, 6.335], [3.886, 8.082, 8.651], [1.633, 4.634, 10.514], [10.018, 1.504, 11.612], [3.551, 8.731, 11.596], [0.126, 0.86, 9.293], [8.051, 4.532, 11.693], [4.447, 2.524, 8.062], [1.002, 2.716, 5.298], [1.142, 3.191, 11.054], [8.28, 2.789, 13.718], [8.086, 0.843, 8.021], [1.465, 7.862, 9.802], [3.244, 1.565, 8.591], [6.092, 9.52, 7.867], [1.586, 5.886, 11.552], [9.304, 9.105, 8.07], [6.905, 5.936, 6.064], [1.547, 9.244, 5.902], [5.449, 5.414, 8.314], [9.769, 4.477, 8.531], [0.288, 3.91, 7.431], [2.596, 6.413, 6.025], [6.061, 7.821, 12.533], [10.462, 9.365, 5.623], [8.554, 10.181, 10.339], [6.982, 0.121, 7.037], [3.23, 4.629, 9.92], [0.382, 5.099, 9.528], [2.14, 1.703, 5.913], [9.761, 7.358, 11.334], [9.571, 5.466, 15.284], [4.805, 9.402, 8.838], [7.857, 9.764, 5.969], [7.434, 1.977, 10.995], [1.256, 8.36, 12.501], [8.753, 5.523, 7.841], [1.642, 5.239, 5.427], [1.011, 1.51, 10.688], [5.622, 3.816, 6.162], [9.032, 7.354, 6.006], [8.516, 5.862, 6.277], [7.666, 4.239, 13.304], [4.952, 2.414, 6.511], [8.534, 0.877, 11.52], [9.152, 8.893, 6.435], [4.192, 6.049, 6.006], [2.104, 0.169, 5.361], [2.278, 7.878, 5.32], [9.487, 4.816, 5.416], [2.59, 1.686, 10.007], [2.926, 9.944, 13.884], [5.515, 5.344, 6.678], [2.284, 7.912, 8.402], [5.598, 9.074, 10.235], [2.138, 6.531, 7.58], [2.01, 1.713, 7.549], [9.258, 0.074, 8.91], [2.398, 9.573, 12.437], [0.849, 7.328, 11.258], [7.512, 3.537, 10.534], [3.814, 0.082, 8.429], [1.738, 9.137, 7.506], [8.642, 3.584, 9.326], [8.158, 0.123, 12.876], [5.946, 4.005, 10.27], [1.65, 0.332, 11.725], [4.983, 8.015, 11.393], [0.465, 4.179, 5.841], [3.65, 2.209, 5.564], [4.953, 6.515, 10.637], [7.226, 10.381, 23.269], [1.978, 3.37, 23.286], [7.532, 8.875, 19.128], [1.978, 10.374, 23.274], [4.421, 6.866, 23.335], [2.085, 8.81, 19.188], [5.85, 3.37, 21.795], [9.665, 3.373, 23.332], [7.225, 3.377, 23.262], [0.605, 10.375, 21.802], [9.667, 6.877, 23.326], [1.23, 5.133, 17.348], [0.685, 1.232, 17.484], [3.07, 3.024, 18.516], [3.874, 5.393, 18.579], [4.851, 3.683, 17.784], [7.399, 5.153, 19.223], [1.977, 6.877, 23.285], [4.421, 3.364, 23.33], [0.607, 3.376, 21.811], [2.092, 4.922, 19.203], [8.334, 3.332, 18.962], [9.99, 5.124, 21.517], [7.618, 0.997, 14.716], [2.014, 8.622, 21.322], [6.08, 4.355, 13.486], [5.734, 1.033, 14.901], [3.072, 10.505, 18.502], [7.262, 8.624, 21.317], [2.189, 4.552, 15.4], [9.988, 8.626, 21.511], [6.391, 8.511, 17.635], [2.017, 5.127, 21.329], [8.52, 8.625, 22.899], [3.27, 1.617, 22.908], [7.077, 1.669, 19.165], [1.07, 6.791, 19.499], [7.264, 5.132, 21.313], [1.88, 1.44, 19.088], [4.42, 10.367, 23.333], [1.14, 8.439, 17.413], [9.667, 10.375, 23.325], [8.517, 1.625, 22.896], [7.26, 1.625, 21.311], [4.092, 4.086, 15.943], [6.294, 6.923, 19.687], [9.989, 1.628, 21.512], [4.734, 1.618, 21.511], [0.778, 10.325, 19.765], [8.411, 5.506, 14.119], [4.739, 5.121, 21.52], [3.269, 8.616, 22.908], [5.901, 3.497, 19.684], [4.999, 7.047, 18.004], [8.517, 5.124, 22.9], [10.237, 6.865, 17.796], [5.851, 10.37, 21.8], [0.782, 3.354, 19.616], [6.172, 10.364, 19.687], [3.801, 7.984, 19.158], [2.014, 1.629, 21.323], [4.737, 8.618, 21.517], [8.384, 0.318, 18.475], [7.227, 6.876, 23.279], [2.263, 3.019, 14.223], [0.608, 6.875, 21.808], [5.856, 6.871, 21.805], [3.272, 5.118, 22.913], [9.744, 10.272, 16.816], [5.88, 1.95, 17.589], [4.165, 7.773, 16.273], [0.054, 4.19, 15.093], [9.982, 3.232, 17.463], [8.978, 5.388, 16.788], [9.148, 8.549, 17.832], [6.209, 5.278, 17.54], [8.08, 9.768, 15.554], [10.349, 6.888, 15.36], [4.948, 10.274, 16.883], [7.796, 7.621, 10.271], [5.212, 6.3, 14.574], [0.208, 9.895, 15.068], [9.104, 8.436, 13.802], [0.305, 1.774, 14.034], [9.06, 1.623, 16.026], [2.011, 8.216, 15.261], [8.926, 6.419, 19.241], [4.462, 2.556, 13.743], [2.718, 6.105, 14.421]]}, "notes_on_the_results": {"known_limit": "Where our DFT code holds a lanthanide's 4f shell in the core, it uses pslibrary's PAW files with an added f projector. That projector was set by agreement with VASP, so a repeat in VASP isn't wholly independent. "}, "run_times": ["melt and quench of 2 cells with the learned potential PET-MAD, 64 runs (161 atoms): 2,069 to 5,123 s each on 4 vCPUs (AMD EPYC, Intel Xeon).", "r²SCAN relaxation in our DFT code, 127 runs (161 atoms): 134 to 1,292 s each on 16 vCPUs (AMD EPYC, Intel Xeon).", "HSE06 single point in our DFT code, 4 runs (161 atoms): 418 to 782 s each on 16 vCPUs (AMD EPYC, Intel Xeon)."]}